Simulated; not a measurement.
{"material": "amorphous Hf₀.₇Ti₀.₃O₂ on 4H-SiC", "family": "amorphous insulators on GaN and silicon carbide", "design": {"channel": "4H-SiC", "host": "Hf", "guest": "Ti", "share": 0.3, "nitrogen": 0}, "what": "one periodic stack of amorphous Hf₀.₇Ti₀.₃O₂ and 4H-SiC(0001), with two interfaces", "formula": "Hf21Ti9C120H24O72Si120", "method": "Quenched from the melt with the learned potential PET-MAD, and partly relaxed in r²SCAN with the channel's inner planes held. The barriers use this stack's line-up, HSE06 edges for the channel, and dielectric-dependent PBE0 edges for the vibrating glass. The channel is two mirrored halves, whose backs are capped with hydrogen and face each other across a gap.", "check_against_measurements": {"summary": "Barriers for holes were compared with 18 photoemission values from three groups, mostly of simple oxides on GaN. A change of insulator within one group's values was 0.63 eV off, against 1.03 eV for predicting no change, but among the metal oxides alone it was hardly better than predicting no change. Barriers for electrons failed the same check (1.6 eV off, no better than no change), and oxynitrides, the interface's own dipole and the other properties are unchecked.", "properties": {"barrier for holes": {"bar": "missed, with an error in a change of 0.63 eV, where 0.5 was allowed and predicting no change gives 1.03", "least_change_taken_as_resolved": "0.65 eV"}}, "failed": {"barrier for electrons": "an error in a change of 1.63 eV, against a bar of 0.50 and 1.60 for predicting no change"}}, "caveats": ["The hybrid's gaps of these glasses can miss those of real films by about 2 eV either way. Silica's is 9.9 eV against a measured 8.9 (Afanas'ev and Stesmans, 2000), and MgO's barriers on GaN are 2.3 eV for holes and 0.1 for electrons, against a measured 1.2 and 2.8 (Supardan and colleagues, 2019)."], "caution": "Some of these results are doubtful; see the notes after them.", "against_photoemission": "This very pair wasn't compared. In the check's HfO₂ on 4H-SiC, the insulator's conduction edge over the channel's valence edge is 0.23 eV above one group's measured value, and the barrier for holes is 0.57 eV above one group's measured value. This design may miss by another amount.", "quench_ps": 13.8, "barriers_ev": {"electrons": 0.055, "holes": 2.1}, "r2scan_gap_at_one_k_point_ev": 1.731, "largest_force_left_ev_angstrom": 0.305, "structure_from_learned_potential": {"lattice_angstrom": [[9.228, 5.328, 0.0], [-9.228, 5.328, 0.0], [0.0, 0.0, 43.65]], "sites_fractional": [["Si", 0.007, 0.5059, 0.6263], ["Si", 0.1674, 0.8368, 0.6266], ["Si", 0.002, 0.0039, 0.6257], ["Si", 0.1717, 0.3359, 0.6298], ["Si", 0.3355, 0.6743, 0.629], ["Si", 0.3368, 0.1702, 0.6281], ["Si", 0.5027, 0.5037, 0.6293], ["Si", 0.6651, 0.8342, 0.6283], ["Si", 0.5043, 0.003, 0.6283], ["Si", 0.6692, 0.3377, 0.6281], ["Si", 0.8316, 0.6703, 0.6284], ["Si", 0.8366, 0.1733, 0.6288], ["C", 0.1705, 0.6712, 0.6126], ["C", 0.3368, 0.0038, 0.614], ["C", 0.1707, 0.1712, 0.6132], ["C", 0.3359, 0.5049, 0.6153], ["C", 0.5013, 0.8361, 0.6133], ["C", 0.5028, 0.3381, 0.614], ["C", 0.6657, 0.6686, 0.6135], ["C", 0.8322, 0.0031, 0.6143], ["C", 0.6691, 0.1707, 0.6138], ["C", 0.8368, 0.5044, 0.6139], ["C", 0.9994, 0.8347, 0.613], ["C", 0.0054, 0.3365, 0.614], ["Si", 0.1676, 0.6673, 0.5698], ["Si", 0.3342, 0.0009, 0.5704], ["Si", 0.1677, 0.168, 0.5702], ["Si", 0.3338, 0.5009, 0.571], ["Si", 0.5, 0.8335, 0.5703], ["Si", 0.5005, 0.3344, 0.5705], ["Si", 0.666, 0.6666, 0.5703], ["Si", 0.8324, 0.0005, 0.5705], ["Si", 0.6669, 0.1672, 0.5705], ["Si", 0.8337, 0.5008, 0.5704], ["Si", 0.9995, 0.833, 0.57], ["Si", 0.0012, 0.3335, 0.5705], ["C", 0.1667, 0.5, 0.5558], ["C", 0.3333, 0.8333, 0.5558], ["C", 0.1667, 1.0, 0.5558], ["C", 0.3333, 0.3333, 0.5558], ["C", 0.5, 0.6667, 0.5558], ["C", 0.5, 0.1667, 0.5558], ["C", 0.6667, 0.5, 0.5558], ["C", 0.8333, 0.8333, 0.5558], ["C", 0.6667, 1.0, 0.5558], ["C", 0.8333, 0.3333, 0.5558], ["C", 0.0, 0.6667, 0.5558], ["C", 0.0, 0.1667, 0.5558], ["Si", 0.1667, 0.5, 0.5125], ["Si", 0.3333, 0.8333, 0.5125], ["Si", 0.1667, 1.0, 0.5125], ["Si", 0.3333, 0.3333, 0.5125], ["Si", 0.5, 0.6667, 0.5125], ["Si", 0.5, 0.1667, 0.5125], ["Si", 0.6667, 0.5, 0.5125], ["Si", 0.8333, 0.8333, 0.5125], ["Si", 0.6667, 1.0, 0.5125], ["Si", 0.8333, 0.3333, 0.5125], ["Si", 0.0, 0.6667, 0.5125], ["Si", 0.0, 0.1667, 0.5125], ["C", 0.1667, 0.6667, 0.498], ["C", 0.3333, 0.0, 0.498], ["C", 0.1667, 0.1667, 0.498], ["C", 0.3333, 0.5, 0.498], ["C", 0.5, 0.8333, 0.498], ["C", 0.5, 0.3333, 0.498], ["C", 0.6667, 0.6667, 0.498], ["C", 0.8333, 0.0, 0.498], ["C", 0.6667, 0.1667, 0.498], ["C", 0.8333, 0.5, 0.498], ["C", 0.0, 0.8333, 0.498], ["C", 0.0, 0.3333, 0.498], ["Si", 0.1667, 0.6667, 0.4548], ["Si", 0.3333, 0.0, 0.4548], ["Si", 0.1667, 0.1667, 0.4548], ["Si", 0.3333, 0.5, 0.4548], ["Si", 0.5, 0.8333, 0.4548], ["Si", 0.5, 0.3333, 0.4548], ["Si", 0.6667, 0.6667, 0.4548], ["Si", 0.8333, 0.0, 0.4548], ["Si", 0.6667, 0.1667, 0.4548], ["Si", 0.8333, 0.5, 0.4548], ["Si", 0.0, 0.8333, 0.4548], ["Si", 0.0, 0.3333, 0.4548], ["C", 1.0, 0.5, 0.4405], ["C", 0.1667, 0.8333, 0.4405], ["C", 0.0, 0.0, 0.4405], ["C", 0.1667, 0.3333, 0.4405], ["C", 0.3333, 0.6667, 0.4405], ["C", 0.3333, 0.1667, 0.4405], ["C", 0.5, 0.5, 0.4405], ["C", 0.6667, 0.8333, 0.4405], ["C", 0.5, 1.0, 0.4405], ["C", 0.6667, 0.3333, 0.4405], ["C", 0.8333, 0.6667, 0.4405], ["C", 0.8333, 0.1667, 0.4405], ["Si", 1.0, 0.5, 0.3971], ["Si", 0.1667, 0.8333, 0.3971], ["Si", 0.0, 0.0, 0.3971], ["Si", 0.1667, 0.3333, 0.3971], ["Si", 0.3333, 0.6667, 0.3971], ["Si", 0.3333, 0.1667, 0.3971], ["Si", 0.5, 0.5, 0.3971], ["Si", 0.6667, 0.8333, 0.3971], ["Si", 0.5, 1.0, 0.3971], ["Si", 0.6667, 0.3333, 0.3971], ["Si", 0.8333, 0.6667, 0.3971], ["Si", 0.8333, 0.1667, 0.3971], ["C", 0.1667, 0.6667, 0.3826], ["C", 0.3333, 0.0, 0.3826], ["C", 0.1667, 0.1667, 0.3826], ["C", 0.3333, 0.5, 0.3826], ["C", 0.5, 0.8333, 0.3826], ["C", 0.5, 0.3333, 0.3826], ["C", 0.6667, 0.6667, 0.3826], ["C", 0.8333, 0.0, 0.3826], ["C", 0.6667, 0.1667, 0.3826], ["C", 0.8333, 0.5, 0.3826], ["C", 0.0, 0.8333, 0.3826], ["C", 0.0, 0.3333, 0.3826], ["H", 0.1667, 0.6667, 0.3581], ["H", 0.3333, 0.0, 0.3581], ["H", 0.1667, 0.1667, 0.3581], ["H", 0.3333, 0.5, 0.3581], ["H", 0.5, 0.8333, 0.3581], ["H", 0.5, 0.3333, 0.3581], ["H", 0.6667, 0.6667, 0.3581], ["H", 0.8333, 0.0, 0.3581], ["H", 0.6667, 0.1667, 0.3581], ["H", 0.8333, 0.5, 0.3581], ["H", 0.0, 0.8333, 0.3581], ["H", 0.0, 0.3333, 0.3581], ["Si", 0.9965, 0.4957, 0.9994], ["Si", 0.1678, 0.8368, 0.0001], ["Si", 0.998, 0.9984, 0.0005], ["Si", 0.1644, 0.3324, 0.9996], ["Si", 0.332, 0.6723, 0.9975], ["Si", 0.3309, 0.1672, 0.9989], ["Si", 0.4983, 0.5017, 0.0002], ["Si", 0.6655, 0.834, 0.0007], ["Si", 0.5022, 0.0012, 0.0015], ["Si", 0.6656, 0.3327, 0.9993], ["Si", 0.8341, 0.6679, 0.0007], ["Si", 0.8352, 0.1649, 0.0015], ["C", 0.1641, 0.6666, 0.013], ["C", 0.3348, 0.0026, 0.0143], ["C", 0.1658, 0.1666, 0.0142], ["C", 0.3314, 0.5033, 0.0126], ["C", 0.4978, 0.8327, 0.0147], ["C", 0.498, 0.3328, 0.0137], ["C", 0.6663, 0.6672, 0.0146], ["C", 0.8332, 0.9985, 0.0153], ["C", 0.6682, 0.168, 0.0143], ["C", 0.832, 0.4991, 0.0142], ["C", 0.0007, 0.8335, 0.0145], ["C", 0.9997, 0.3327, 0.0152], ["Si", 0.1663, 0.6665, 0.057], ["Si", 0.3335, 0.0007, 0.0577], ["Si", 0.1667, 0.1668, 0.0575], ["Si", 0.3329, 0.5011, 0.0569], ["Si", 0.4991, 0.8326, 0.0577], ["Si", 0.4995, 0.333, 0.0573], ["Si", 0.6665, 0.6667, 0.0577], ["Si", 0.8335, 0.9997, 0.0581], ["Si", 0.667, 0.1673, 0.0578], ["Si", 0.8331, 0.4996, 0.0575], ["Si", 0.0002, 0.8332, 0.0578], ["Si", 0.0001, 0.3333, 0.0579], ["C", 0.1667, 0.5, 0.072], ["C", 0.3333, 0.8333, 0.072], ["C", 0.1667, 1.0, 0.072], ["C", 0.3333, 0.3333, 0.072], ["C", 0.5, 0.6667, 0.072], ["C", 0.5, 0.1667, 0.072], ["C", 0.6667, 0.5, 0.072], ["C", 0.8333, 0.8333, 0.072], ["C", 0.6667, 1.0, 0.072], ["C", 0.8333, 0.3333, 0.072], ["C", 0.0, 0.6667, 0.072], ["C", 0.0, 0.1667, 0.072], ["Si", 0.1667, 0.5, 0.1154], ["Si", 0.3333, 0.8333, 0.1154], ["Si", 0.1667, 1.0, 0.1154], ["Si", 0.3333, 0.3333, 0.1154], ["Si", 0.5, 0.6667, 0.1154], ["Si", 0.5, 0.1667, 0.1154], ["Si", 0.6667, 0.5, 0.1154], ["Si", 0.8333, 0.8333, 0.1154], ["Si", 0.6667, 1.0, 0.1154], ["Si", 0.8333, 0.3333, 0.1154], ["Si", 0.0, 0.6667, 0.1154], ["Si", 0.0, 0.1667, 0.1154], ["C", 0.1667, 0.6667, 0.1298], ["C", 0.3333, 0.0, 0.1298], ["C", 0.1667, 0.1667, 0.1298], ["C", 0.3333, 0.5, 0.1298], ["C", 0.5, 0.8333, 0.1298], ["C", 0.5, 0.3333, 0.1298], ["C", 0.6667, 0.6667, 0.1298], ["C", 0.8333, 0.0, 0.1298], ["C", 0.6667, 0.1667, 0.1298], ["C", 0.8333, 0.5, 0.1298], ["C", 0.0, 0.8333, 0.1298], ["C", 0.0, 0.3333, 0.1298], ["Si", 0.1667, 0.6667, 0.1731], ["Si", 0.3333, 0.0, 0.1731], ["Si", 0.1667, 0.1667, 0.1731], ["Si", 0.3333, 0.5, 0.1731], ["Si", 0.5, 0.8333, 0.1731], ["Si", 0.5, 0.3333, 0.1731], ["Si", 0.6667, 0.6667, 0.1731], ["Si", 0.8333, 0.0, 0.1731], ["Si", 0.6667, 0.1667, 0.1731], ["Si", 0.8333, 0.5, 0.1731], ["Si", 0.0, 0.8333, 0.1731], ["Si", 0.0, 0.3333, 0.1731], ["C", 1.0, 0.5, 0.1873], ["C", 0.1667, 0.8333, 0.1873], ["C", 0.0, 0.0, 0.1873], ["C", 0.1667, 0.3333, 0.1873], ["C", 0.3333, 0.6667, 0.1873], ["C", 0.3333, 0.1667, 0.1873], ["C", 0.5, 0.5, 0.1873], ["C", 0.6667, 0.8333, 0.1873], ["C", 0.5, 1.0, 0.1873], ["C", 0.6667, 0.3333, 0.1873], ["C", 0.8333, 0.6667, 0.1873], ["C", 0.8333, 0.1667, 0.1873], ["Si", 1.0, 0.5, 0.2307], ["Si", 0.1667, 0.8333, 0.2307], ["Si", 0.0, 0.0, 0.2307], ["Si", 0.1667, 0.3333, 0.2307], ["Si", 0.3333, 0.6667, 0.2307], ["Si", 0.3333, 0.1667, 0.2307], ["Si", 0.5, 0.5, 0.2307], ["Si", 0.6667, 0.8333, 0.2307], ["Si", 0.5, 1.0, 0.2307], ["Si", 0.6667, 0.3333, 0.2307], ["Si", 0.8333, 0.6667, 0.2307], ["Si", 0.8333, 0.1667, 0.2307], ["C", 0.1667, 0.6667, 0.2452], ["C", 0.3333, 0.0, 0.2452], ["C", 0.1667, 0.1667, 0.2452], ["C", 0.3333, 0.5, 0.2452], ["C", 0.5, 0.8333, 0.2452], ["C", 0.5, 0.3333, 0.2452], ["C", 0.6667, 0.6667, 0.2452], ["C", 0.8333, 0.0, 0.2452], ["C", 0.6667, 0.1667, 0.2452], ["C", 0.8333, 0.5, 0.2452], ["C", 0.0, 0.8333, 0.2452], ["C", 0.0, 0.3333, 0.2452], ["H", 0.1667, 0.6667, 0.2697], ["H", 0.3333, 0.0, 0.2697], ["H", 0.1667, 0.1667, 0.2697], ["H", 0.3333, 0.5, 0.2697], ["H", 0.5, 0.8333, 0.2697], ["H", 0.5, 0.3333, 0.2697], ["H", 0.6667, 0.6667, 0.2697], ["H", 0.8333, 0.0, 0.2697], ["H", 0.6667, 0.1667, 0.2697], ["H", 0.8333, 0.5, 0.2697], ["H", 0.0, 0.8333, 0.2697], ["H", 0.0, 0.3333, 0.2697], ["O", 0.808, 0.6708, 0.6654], ["O", 0.9233, 0.0189, 0.8281], ["O", 0.6462, 0.8172, 0.6662], ["Hf", 0.1514, 0.0397, 0.933], ["Ti", 0.8772, 0.1789, 0.8239], ["O", 0.3101, 0.4737, 0.8191], ["O", 0.84, 0.1588, 0.7822], ["O", 0.2263, 0.921, 0.9059], ["O", 0.3313, 0.703, 0.9599], ["O", 0.5638, 0.2191, 0.8507], ["O", 0.0042, 0.9295, 0.7674], ["O", 0.507, 0.5055, 0.9627], ["O", 0.3477, 0.7142, 0.7834], ["Hf", 0.6671, 0.509, 0.9413], ["O", 0.5045, 0.5959, 0.7763], ["O", 0.1517, 0.3253, 0.9624], ["O", 0.6547, 0.3029, 0.7915], ["O", 0.9791, 0.8953, 0.8788], ["Ti", 0.0208, 0.4717, 0.7526], ["Hf", 0.0358, 0.9752, 0.7036], ["O", 0.5441, 0.011, 0.7851], ["Ti", 0.5077, 0.8595, 0.6936], ["O", 0.1024, 0.4742, 0.9023], ["O", 0.8457, 0.2004, 0.666], ["O", 0.5483, 0.7239, 0.7188], ["Hf", 0.6968, 0.9975, 0.9326], ["O", 0.6632, 0.3393, 0.9616], ["O", 0.9512, 0.0902, 0.7241], ["Hf", 0.0064, 0.3332, 0.9352], ["O", 0.6663, 0.5668, 0.8989], ["O", 0.7429, 0.8778, 0.7768], ["Hf", 0.2666, 0.4454, 0.7719], ["Hf", 0.7596, 0.7498, 0.8765], ["Hf", 0.1543, 0.8779, 0.8597], ["O", 0.1283, 0.6644, 0.8459], ["O", 0.3351, 0.9287, 0.8354], ["O", 0.0977, 0.1573, 0.9062], ["O", 0.685, 0.5491, 0.7243], ["O", 0.9548, 0.5559, 0.7161], ["O", 0.8375, 0.8125, 0.7162], ["O", 0.8203, 0.1911, 0.9083], ["O", 0.0371, 0.2721, 0.8521], ["O", 0.8103, 0.3896, 0.8765], ["O", 0.5153, 0.9933, 0.6656], ["Hf", 0.6719, 0.1707, 0.7544], ["O", 0.8797, 0.3622, 0.8247], ["O", 0.5026, 0.5003, 0.6685], ["O", 0.0186, 0.5128, 0.6645], ["Hf", 0.1646, 0.7031, 0.6957], ["O", 0.5087, 0.0014, 0.9633], ["Hf", 0.5419, 0.8179, 0.7602], ["Ti", 0.6729, 0.1693, 0.8792], ["O", 0.1915, 0.3366, 0.6677], ["O", 0.2299, 0.1278, 0.7225], ["O", 0.8296, 0.6636, 0.9631], ["O", 0.58, 0.2717, 0.7354], ["O", 0.7291, 0.8824, 0.9024], ["O", 0.7198, 0.088, 0.8492], ["O", 0.3851, 0.3978, 0.7378], ["O", 0.9873, 0.4723, 0.9622], ["O", 0.999, 0.9888, 0.963], ["Ti", 0.0593, 0.1043, 0.8643], ["O", 0.8224, 0.6404, 0.8432], ["O", 0.3144, 0.1585, 0.9608], ["O", 0.8629, 0.3036, 0.7329], ["O", 0.1824, 0.5093, 0.7332], ["O", 0.0396, 0.6473, 0.7703], ["O", 0.3522, 0.8102, 0.7186], ["Hf", 0.7267, 0.4227, 0.8342], ["O", 0.1614, 0.8311, 0.6636], ["O", 0.2741, 0.9622, 0.7793], ["O", 0.3839, 0.2294, 0.7847], ["Hf", 0.0244, 0.4592, 0.8613], ["O", 0.6643, 0.8471, 0.9639], ["Ti", 0.9261, 0.0603, 0.763], ["Hf", 0.8433, 0.3593, 0.6889], ["O", 0.332, 0.6942, 0.6667], ["O", 0.0804, 0.4287, 0.7867], ["Hf", 0.338, 0.3249, 0.6934], ["Hf", 0.5696, 0.4203, 0.7629], ["Ti", 0.2176, 0.0939, 0.7643], ["O", 0.344, 0.1822, 0.6655], ["O", 0.0923, 0.8281, 0.719], ["Hf", 0.347, 0.8695, 0.9358], ["O", 0.0067, 0.0092, 0.6624], ["O", 0.1291, 0.2092, 0.7742], ["O", 0.6561, 0.7465, 0.8371], ["O", 0.5568, 0.4481, 0.819], ["Hf", 0.8998, 0.6872, 0.7407], ["Ti", 0.5, 0.5778, 0.8183], ["Hf", 0.203, 0.7651, 0.7999], ["O", 0.7767, 0.6208, 0.7801], ["Hf", 0.4546, 0.1073, 0.8092], ["O", 0.1856, 0.8609, 0.9623], ["Hf", 0.8564, 0.8027, 0.8076], ["Ti", 0.6739, 0.6752, 0.6947], ["O", 0.8391, 0.1579, 0.9639], ["O", 0.0554, 0.8382, 0.8187], ["O", 0.6221, 0.9922, 0.7283], ["O", 0.6804, 0.3448, 0.6656], ["O", 0.5356, 0.0021, 0.9058], ["O", 0.212, 0.0958, 0.853]]}, "structure_after_r2scan": {"lattice_angstrom": [[9.228, 5.328, 0.0], [-9.228, 5.328, 0.0], [0.0, 0.0, 43.65]], "sites_fractional": [["Si", 0.002, 0.5016, 0.6258], ["Si", 0.1652, 0.8351, 0.6261], ["Si", 0.9995, 0.0007, 0.6265], ["Si", 0.1681, 0.3343, 0.6286], ["Si", 0.3356, 0.6688, 0.6266], ["Si", 0.3313, 0.1684, 0.629], ["Si", 0.5004, 0.4997, 0.6288], ["Si", 0.666, 0.8302, 0.6283], ["Si", 0.5038, 0.9977, 0.6292], ["Si", 0.6686, 0.3346, 0.6281], ["Si", 0.8309, 0.6652, 0.6261], ["Si", 0.8347, 0.1709, 0.6292], ["C", 0.1683, 0.6691, 0.6127], ["C", 0.3361, 0.0022, 0.6151], ["C", 0.1669, 0.1678, 0.6131], ["C", 0.3348, 0.5007, 0.6139], ["C", 0.5022, 0.8335, 0.613], ["C", 0.5002, 0.3335, 0.6146], ["C", 0.6644, 0.6651, 0.6131], ["C", 0.8315, 0.001, 0.6146], ["C", 0.6665, 0.1664, 0.6142], ["C", 0.834, 0.5001, 0.6127], ["C", 0.9985, 0.8329, 0.6125], ["C", 0.002, 0.3339, 0.6135], ["Si", 0.1668, 0.6671, 0.5697], ["Si", 0.3345, 0.0011, 0.5708], ["Si", 0.1669, 0.1672, 0.5702], ["Si", 0.3338, 0.5, 0.5704], ["Si", 0.5008, 0.8337, 0.5701], ["Si", 0.4998, 0.3333, 0.5707], ["Si", 0.6654, 0.666, 0.5701], ["Si", 0.8324, 0.0003, 0.5707], ["Si", 0.6664, 0.1663, 0.5707], ["Si", 0.8332, 0.4998, 0.5698], ["Si", 0.9995, 0.833, 0.5697], ["Si", 0.0003, 0.3328, 0.5703], ["C", 0.1667, 0.5, 0.5558], ["C", 0.3333, 0.8333, 0.5558], ["C", 0.1667, 1.0, 0.5558], ["C", 0.3333, 0.3333, 0.5558], ["C", 0.5, 0.6667, 0.5558], ["C", 0.5, 0.1667, 0.5558], ["C", 0.6667, 0.5, 0.5558], ["C", 0.8333, 0.8333, 0.5558], ["C", 0.6667, 1.0, 0.5558], ["C", 0.8333, 0.3333, 0.5558], ["C", 0.0, 0.6667, 0.5558], ["C", 0.0, 0.1667, 0.5558], ["Si", 0.1667, 0.5, 0.5125], ["Si", 0.3333, 0.8333, 0.5125], ["Si", 0.1667, 1.0, 0.5125], ["Si", 0.3333, 0.3333, 0.5125], ["Si", 0.5, 0.6667, 0.5125], ["Si", 0.5, 0.1667, 0.5125], ["Si", 0.6667, 0.5, 0.5125], ["Si", 0.8333, 0.8333, 0.5125], ["Si", 0.6667, 1.0, 0.5125], ["Si", 0.8333, 0.3333, 0.5125], ["Si", 0.0, 0.6667, 0.5125], ["Si", 0.0, 0.1667, 0.5125], ["C", 0.1667, 0.6667, 0.498], ["C", 0.3333, 0.0, 0.498], ["C", 0.1667, 0.1667, 0.498], ["C", 0.3333, 0.5, 0.498], ["C", 0.5, 0.8333, 0.498], ["C", 0.5, 0.3333, 0.498], ["C", 0.6667, 0.6667, 0.498], ["C", 0.8333, 0.0, 0.498], ["C", 0.6667, 0.1667, 0.498], ["C", 0.8333, 0.5, 0.498], ["C", 0.0, 0.8333, 0.498], ["C", 0.0, 0.3333, 0.498], ["Si", 0.1667, 0.6667, 0.4548], ["Si", 0.3333, 0.0, 0.4548], ["Si", 0.1667, 0.1667, 0.4548], ["Si", 0.3333, 0.5, 0.4548], ["Si", 0.5, 0.8333, 0.4548], ["Si", 0.5, 0.3333, 0.4548], ["Si", 0.6667, 0.6667, 0.4548], ["Si", 0.8333, 0.0, 0.4548], ["Si", 0.6667, 0.1667, 0.4548], ["Si", 0.8333, 0.5, 0.4548], ["Si", 0.0, 0.8333, 0.4548], ["Si", 0.0, 0.3333, 0.4548], ["C", 1.0, 0.5, 0.4405], ["C", 0.1667, 0.8333, 0.4405], ["C", 0.0, 0.0, 0.4405], ["C", 0.1667, 0.3333, 0.4405], ["C", 0.3333, 0.6667, 0.4405], ["C", 0.3333, 0.1667, 0.4405], ["C", 0.5, 0.5, 0.4405], ["C", 0.6667, 0.8333, 0.4405], ["C", 0.5, 1.0, 0.4405], ["C", 0.6667, 0.3333, 0.4405], ["C", 0.8333, 0.6667, 0.4405], ["C", 0.8333, 0.1667, 0.4405], ["Si", 1.0, 0.5, 0.3971], ["Si", 0.1667, 0.8333, 0.3971], ["Si", 0.0, 0.0, 0.3971], ["Si", 0.1667, 0.3333, 0.3971], ["Si", 0.3333, 0.6667, 0.3971], ["Si", 0.3333, 0.1667, 0.3971], ["Si", 0.5, 0.5, 0.3971], ["Si", 0.6667, 0.8333, 0.3971], ["Si", 0.5, 1.0, 0.3971], ["Si", 0.6667, 0.3333, 0.3971], ["Si", 0.8333, 0.6667, 0.3971], ["Si", 0.8333, 0.1667, 0.3971], ["C", 0.1667, 0.6667, 0.3826], ["C", 0.3333, 0.0, 0.3826], ["C", 0.1667, 0.1667, 0.3826], ["C", 0.3333, 0.5, 0.3826], ["C", 0.5, 0.8333, 0.3826], ["C", 0.5, 0.3333, 0.3826], ["C", 0.6667, 0.6667, 0.3826], ["C", 0.8333, 0.0, 0.3826], ["C", 0.6667, 0.1667, 0.3826], ["C", 0.8333, 0.5, 0.3826], ["C", 0.0, 0.8333, 0.3826], ["C", 0.0, 0.3333, 0.3826], ["H", 0.1667, 0.6667, 0.3581], ["H", 0.3333, 0.0, 0.3581], ["H", 0.1667, 0.1667, 0.3581], ["H", 0.3333, 0.5, 0.3581], ["H", 0.5, 0.8333, 0.3581], ["H", 0.5, 0.3333, 0.3581], ["H", 0.6667, 0.6667, 0.3581], ["H", 0.8333, 0.0, 0.3581], ["H", 0.6667, 0.1667, 0.3581], ["H", 0.8333, 0.5, 0.3581], ["H", 0.0, 0.8333, 0.3581], ["H", 0.0, 0.3333, 0.3581], ["Si", 0.9969, 0.4968, 0.9996], ["Si", 0.1698, 0.8334, 0.9996], ["Si", 0.9977, 0.9976, 0.9992], ["Si", 0.1654, 0.332, 0.9999], ["Si", 0.3336, 0.6691, 0.9987], ["Si", 0.3308, 0.1647, 0.9997], ["Si", 0.4979, 0.4995, 0.0001], ["Si", 0.6632, 0.8324, 0.0013], ["Si", 0.4996, 0.0019, 0.0019], ["Si", 0.6659, 0.331, 0.0002], ["Si", 0.8332, 0.6661, 0.0005], ["Si", 0.8341, 0.1638, 0.001], ["C", 0.1652, 0.665, 0.0133], ["C", 0.3324, 0.0003, 0.015], ["C", 0.1646, 0.165, 0.0138], ["C", 0.3322, 0.501, 0.0133], ["C", 0.4977, 0.8332, 0.015], ["C", 0.4979, 0.3314, 0.0139], ["C", 0.6657, 0.6661, 0.0145], ["C", 0.8331, 0.9974, 0.0147], ["C", 0.6681, 0.1668, 0.0146], ["C", 0.8324, 0.499, 0.0145], ["C", 0.0014, 0.833, 0.0134], ["C", 0.9995, 0.3324, 0.0148], ["Si", 0.1664, 0.6664, 0.0572], ["Si", 0.3328, 0.0001, 0.0579], ["Si", 0.1661, 0.1662, 0.0573], ["Si", 0.333, 0.5005, 0.0572], ["Si", 0.4991, 0.8328, 0.0579], ["Si", 0.4993, 0.3327, 0.0574], ["Si", 0.6664, 0.6664, 0.0577], ["Si", 0.8338, 0.9996, 0.0578], ["Si", 0.6671, 0.167, 0.0579], ["Si", 0.8332, 0.4997, 0.0576], ["Si", 0.0004, 0.8333, 0.0573], ["Si", 0.9998, 0.3332, 0.0577], ["C", 0.1667, 0.5, 0.072], ["C", 0.3333, 0.8333, 0.072], ["C", 0.1667, 1.0, 0.072], ["C", 0.3333, 0.3333, 0.072], ["C", 0.5, 0.6667, 0.072], ["C", 0.5, 0.1667, 0.072], ["C", 0.6667, 0.5, 0.072], ["C", 0.8333, 0.8333, 0.072], ["C", 0.6667, 1.0, 0.072], ["C", 0.8333, 0.3333, 0.072], ["C", 0.0, 0.6667, 0.072], ["C", 0.0, 0.1667, 0.072], ["Si", 0.1667, 0.5, 0.1154], ["Si", 0.3333, 0.8333, 0.1154], ["Si", 0.1667, 1.0, 0.1154], ["Si", 0.3333, 0.3333, 0.1154], ["Si", 0.5, 0.6667, 0.1154], ["Si", 0.5, 0.1667, 0.1154], ["Si", 0.6667, 0.5, 0.1154], ["Si", 0.8333, 0.8333, 0.1154], ["Si", 0.6667, 1.0, 0.1154], ["Si", 0.8333, 0.3333, 0.1154], ["Si", 0.0, 0.6667, 0.1154], ["Si", 0.0, 0.1667, 0.1154], ["C", 0.1667, 0.6667, 0.1298], ["C", 0.3333, 0.0, 0.1298], ["C", 0.1667, 0.1667, 0.1298], ["C", 0.3333, 0.5, 0.1298], ["C", 0.5, 0.8333, 0.1298], ["C", 0.5, 0.3333, 0.1298], ["C", 0.6667, 0.6667, 0.1298], ["C", 0.8333, 0.0, 0.1298], ["C", 0.6667, 0.1667, 0.1298], ["C", 0.8333, 0.5, 0.1298], ["C", 0.0, 0.8333, 0.1298], ["C", 0.0, 0.3333, 0.1298], ["Si", 0.1667, 0.6667, 0.1731], ["Si", 0.3333, 0.0, 0.1731], ["Si", 0.1667, 0.1667, 0.1731], ["Si", 0.3333, 0.5, 0.1731], ["Si", 0.5, 0.8333, 0.1731], ["Si", 0.5, 0.3333, 0.1731], ["Si", 0.6667, 0.6667, 0.1731], ["Si", 0.8333, 0.0, 0.1731], ["Si", 0.6667, 0.1667, 0.1731], ["Si", 0.8333, 0.5, 0.1731], ["Si", 0.0, 0.8333, 0.1731], ["Si", 0.0, 0.3333, 0.1731], ["C", 1.0, 0.5, 0.1873], ["C", 0.1667, 0.8333, 0.1873], ["C", 0.0, 0.0, 0.1873], ["C", 0.1667, 0.3333, 0.1873], ["C", 0.3333, 0.6667, 0.1873], ["C", 0.3333, 0.1667, 0.1873], ["C", 0.5, 0.5, 0.1873], ["C", 0.6667, 0.8333, 0.1873], ["C", 0.5, 1.0, 0.1873], ["C", 0.6667, 0.3333, 0.1873], ["C", 0.8333, 0.6667, 0.1873], ["C", 0.8333, 0.1667, 0.1873], ["Si", 1.0, 0.5, 0.2307], ["Si", 0.1667, 0.8333, 0.2307], ["Si", 0.0, 0.0, 0.2307], ["Si", 0.1667, 0.3333, 0.2307], ["Si", 0.3333, 0.6667, 0.2307], ["Si", 0.3333, 0.1667, 0.2307], ["Si", 0.5, 0.5, 0.2307], ["Si", 0.6667, 0.8333, 0.2307], ["Si", 0.5, 1.0, 0.2307], ["Si", 0.6667, 0.3333, 0.2307], ["Si", 0.8333, 0.6667, 0.2307], ["Si", 0.8333, 0.1667, 0.2307], ["C", 0.1667, 0.6667, 0.2452], ["C", 0.3333, 0.0, 0.2452], ["C", 0.1667, 0.1667, 0.2452], ["C", 0.3333, 0.5, 0.2452], ["C", 0.5, 0.8333, 0.2452], ["C", 0.5, 0.3333, 0.2452], ["C", 0.6667, 0.6667, 0.2452], ["C", 0.8333, 0.0, 0.2452], ["C", 0.6667, 0.1667, 0.2452], ["C", 0.8333, 0.5, 0.2452], ["C", 0.0, 0.8333, 0.2452], ["C", 0.0, 0.3333, 0.2452], ["H", 0.1667, 0.6667, 0.2697], ["H", 0.3333, 0.0, 0.2697], ["H", 0.1667, 0.1667, 0.2697], ["H", 0.3333, 0.5, 0.2697], ["H", 0.5, 0.8333, 0.2697], ["H", 0.5, 0.3333, 0.2697], ["H", 0.6667, 0.6667, 0.2697], ["H", 0.8333, 0.0, 0.2697], ["H", 0.6667, 0.1667, 0.2697], ["H", 0.8333, 0.5, 0.2697], ["H", 0.0, 0.8333, 0.2697], ["H", 0.0, 0.3333, 0.2697], ["O", 0.8124, 0.6587, 0.6632], ["O", 0.9716, 0.9837, 0.8226], ["O", 0.6537, 0.8097, 0.6663], ["Hf", 0.1667, 0.0038, 0.936], ["Ti", 0.9195, 0.1352, 0.8235], ["O", 0.344, 0.4275, 0.8197], ["O", 0.8878, 0.1213, 0.7809], ["O", 0.2656, 0.8938, 0.9049], ["O", 0.3407, 0.6914, 0.9611], ["O", 0.6107, 0.1676, 0.8493], ["O", 0.0384, 0.8756, 0.7693], ["O", 0.5045, 0.5005, 0.9625], ["O", 0.3995, 0.6765, 0.7818], ["Hf", 0.6642, 0.4976, 0.9421], ["O", 0.5443, 0.5281, 0.779], ["O", 0.1562, 0.3274, 0.9625], ["O", 0.696, 0.2714, 0.789], ["O", 0.0154, 0.8507, 0.8697], ["Ti", 0.0847, 0.443, 0.7469], ["Hf", 0.0916, 0.9577, 0.6978], ["O", 0.5977, 0.9857, 0.7859], ["Ti", 0.5265, 0.8487, 0.6938], ["O", 0.129, 0.4553, 0.9025], ["O", 0.8403, 0.1957, 0.6664], ["O", 0.5818, 0.7066, 0.7198], ["Hf", 0.774, 0.9736, 0.9313], ["O", 0.665, 0.3356, 0.9625], ["O", 0.0049, 0.0584, 0.7263], ["Hf", 0.0124, 0.3393, 0.9374], ["O", 0.6857, 0.5187, 0.8978], ["O", 0.7809, 0.8339, 0.7759], ["Hf", 0.3101, 0.3892, 0.7722], ["Hf", 0.7975, 0.7001, 0.8756], ["Hf", 0.2041, 0.8355, 0.8586], ["O", 0.1753, 0.6172, 0.8444], ["O", 0.3812, 0.8815, 0.8341], ["O", 0.1493, 0.1028, 0.8995], ["O", 0.7332, 0.5374, 0.723], ["O", 0.9971, 0.5336, 0.7167], ["O", 0.8901, 0.7962, 0.714], ["O", 0.8801, 0.1658, 0.9067], ["O", 0.0822, 0.2291, 0.8502], ["O", 0.8513, 0.3468, 0.8749], ["O", 0.5143, 0.9776, 0.6667], ["Hf", 0.7357, 0.1512, 0.7553], ["O", 0.9234, 0.3177, 0.8233], ["O", 0.4976, 0.4921, 0.6679], ["O", 0.0082, 0.508, 0.6635], ["Hf", 0.18, 0.6892, 0.6911], ["O", 0.4961, 0.0092, 0.9645], ["Hf", 0.5891, 0.7993, 0.761], ["Ti", 0.7223, 0.1321, 0.879], ["O", 0.1843, 0.341, 0.6661], ["O", 0.2689, 0.0924, 0.7232], ["O", 0.8259, 0.6578, 0.9627], ["O", 0.6767, 0.2709, 0.7288], ["O", 0.7913, 0.8353, 0.9054], ["O", 0.7706, 0.043, 0.8507], ["O", 0.4371, 0.3678, 0.735], ["O", 0.9887, 0.4806, 0.9622], ["O", 0.9971, 0.9904, 0.9605], ["Ti", 0.114, 0.0616, 0.8591], ["O", 0.8622, 0.5909, 0.8435], ["O", 0.3145, 0.1507, 0.9617], ["O", 0.9219, 0.2804, 0.732], ["O", 0.2378, 0.4343, 0.7287], ["O", 0.092, 0.6145, 0.7674], ["O", 0.3633, 0.7701, 0.7167], ["Hf", 0.7666, 0.3773, 0.8332], ["O", 0.1578, 0.8339, 0.6642], ["O", 0.319, 0.9178, 0.7793], ["O", 0.4359, 0.1902, 0.7787], ["Hf", 0.0694, 0.4144, 0.8601], ["O", 0.6596, 0.8411, 0.9642], ["Ti", 0.9718, 0.0157, 0.7645], ["Hf", 0.8352, 0.3459, 0.6918], ["O", 0.336, 0.6815, 0.6641], ["O", 0.1339, 0.4034, 0.7829], ["Hf", 0.3353, 0.3414, 0.6933], ["Hf", 0.6176, 0.3899, 0.758], ["Ti", 0.2605, 0.0449, 0.7625], ["O", 0.3194, 0.1772, 0.6668], ["O", 0.1355, 0.8107, 0.7201], ["Hf", 0.3922, 0.8612, 0.9353], ["O", 0.0033, 0.998, 0.6632], ["O", 0.1772, 0.1625, 0.7757], ["O", 0.6956, 0.7006, 0.837], ["O", 0.5806, 0.3845, 0.827], ["Hf", 0.9477, 0.6701, 0.7421], ["Ti", 0.5353, 0.5197, 0.8209], ["Hf", 0.245, 0.7148, 0.799], ["O", 0.8187, 0.5787, 0.7806], ["Hf", 0.4911, 0.0663, 0.8086], ["O", 0.1895, 0.8482, 0.9616], ["Hf", 0.902, 0.7581, 0.8091], ["Ti", 0.7146, 0.6721, 0.6965], ["O", 0.8438, 0.1581, 0.9634], ["O", 0.0977, 0.7817, 0.8178], ["O", 0.6455, 0.9698, 0.7283], ["O", 0.6847, 0.3435, 0.6653], ["O", 0.5973, 0.9704, 0.909], ["O", 0.2655, 0.0494, 0.8462]]}, "definitions": "The barrier for holes is the channel's valence edge less the insulator's, and that for electrons is the insulator's conduction edge less the channel's. By our own rule, the glass's valence edge passes over one filled level for every 20 anions, which in oxides usually puts it 0.2 to 0.7 eV under the highest, and with nitrogen can put it further. Its conduction edge passes over up to as many empty levels that are spread over fewer than ten atoms.", "notes_on_the_results": {"known_limit": "Against 12 measured cases on GaN and SiC, ten of this method's conduction edges were within about 0.8 eV, as often high as low. MgO's was about 3 eV too low, and that of an oxide of Al and Ti 1.5 eV too high. So a change in the barrier for electrons between insulators was no better than predicting none. "}, "run_times": ["r²SCAN and HSE06 on the channel's crystal (8 atoms): 8 s on 16 vCPUs (Intel Xeon).", "melt, quench and vibrations of the glass with PET-MAD, 6 runs (99 atoms): 1,071 to 1,687 s each on 4 vCPUs (AMD EPYC, Intel Xeon).", "r²SCAN relaxation of the glass in the DFT code, 6 runs (99 atoms): 210 to 593 s each on 16 vCPUs (AMD EPYC).", "levels of the glass in the DFT code, once with HSE06 and twice with dielectric-dependent PBE0, 6 runs (99 atoms): 359 to 707 s each on 16 vCPUs (AMD EPYC, Intel Xeon).", "melt and quench of the insulator on the channel with PET-MAD, 10 runs (270 atoms): 765 to 1,961 s each on 16 vCPUs (AMD EPYC, Intel Xeon).", "r²SCAN relaxation of the stack in the DFT code, 10 runs (366 atoms): 201 to 482 s each on 16 vCPUs (AMD EPYC)."]}